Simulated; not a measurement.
{"formula": "Bi4GeTe7", "space_group": "P-3m1", "property": "shifts of the vibrations at Γ with pressure", "method": {"name": "harmonic modes at Γ, from force constants by displacements in r²SCAN+rVV10, in cells with 2% less and more volume, with the shape and atoms relaxed", "program": "The DFT code, with our own scripts for the modes and their slopes", "known_error": "In our tests on 14 insulators without moments, half of 62 measured slopes, all under 10 cm⁻¹ per GPa, were met within 0.4, and nine in ten within 1.1."}, "notes": ["A Grüneisen parameter is −d ln ν/d ln V, and a slope is that times the frequency over the bulk modulus, both at zero pressure and 0 K.", "Under 50 cm⁻¹ neither a Grüneisen parameter nor a slope counts as a value, since a small error in the forces can change them much.", "In our tests, two codes' Grüneisen parameters differed by up to 0.15 for lines above 170 cm⁻¹, and mostly by up to 0.4 for those from 90 to 150, and none under 90 was compared. For a line near 90 cm⁻¹ that pressure softens fast, they were −5.9 and −4.4.", "Polar modes are taken at their transverse frequencies.", "The vibrations are calculated without spin–orbit coupling, which can shift them with such heavy atoms.", "The remaining notes are on the crystal's structure and ground state.", "Without spin–orbit coupling, the gap in r²SCAN+rVV10 of a compound of Pb, Bi or Po can be far wider than the real one, as it is in PbTe and Bi₂Te₃.", "With spin–orbit coupling a gap in r²SCAN+rVV10 is usually too narrow, so it needn't be nearer the real one than the gap without."], "caution": "Some of these results are doubtful; see the notes after them.", "structure": {"cell": {"a": 4.359, "c": 24.436}, "sites": [["Bi", "2d", "1/3", "2/3", 0.1523], ["Bi", "2d", "1/3", "2/3", 0.4159], ["Ge", "1a", 0, 0, 0], ["Te", "1b", 0, 0, 0.5], ["Te", "2c", 0, 0, 0.2231], ["Te", "2d", "1/3", "2/3", 0.6549], ["Te", "2d", "1/3", "2/3", 0.9329]], "relaxed_in": "r²SCAN+rVV10", "starting_structure": "a calculated one from the Materials Project"}, "values": {"highest_mode_slope_cm-1_per_GPa": 3.2, "highest_mode_gruneisen_parameter": 0.6, "least_gruneisen_parameter_of_modes_from_50_cm-1": 0.2, "modes": [{"frequency_cm-1": 12, "symmetry": "Eu", "allowed_in": "infrared", "gruneisen_parameter": null, "slope_cm-1_per_GPa": null, "kinetic_energy_and_motion": "Bi 59%, Te 29%"}, {"frequency_cm-1": 22, "symmetry": "A2u", "allowed_in": "infrared", "gruneisen_parameter": null, "slope_cm-1_per_GPa": null, "kinetic_energy_and_motion": "Te 49%, Bi 47%"}, {"frequency_cm-1": 28, "symmetry": "Eg", "allowed_in": "Raman", "gruneisen_parameter": null, "slope_cm-1_per_GPa": null, "kinetic_energy_and_motion": "Bi 70%, Te 30%"}, {"frequency_cm-1": 34, "symmetry": "Eu", "allowed_in": "infrared", "gruneisen_parameter": null, "slope_cm-1_per_GPa": null, "kinetic_energy_and_motion": "Te 59%, Ge 22%, Bi 19%"}, {"frequency_cm-1": 38, "symmetry": "Eg", "allowed_in": "Raman", "gruneisen_parameter": null, "slope_cm-1_per_GPa": null, "kinetic_energy_and_motion": "Bi 71%, Te 29%"}, {"frequency_cm-1": 42, "symmetry": "A1g", "allowed_in": "Raman", "gruneisen_parameter": null, "slope_cm-1_per_GPa": null, "kinetic_energy_and_motion": "Bi 54%, Te 46%"}, {"frequency_cm-1": 59, "symmetry": "A1g", "allowed_in": "Raman", "gruneisen_parameter": 1.5, "slope_cm-1_per_GPa": 3.1, "kinetic_energy_and_motion": "Bi 54%, Te 46%"}, {"frequency_cm-1": 60, "symmetry": "Eu", "allowed_in": "infrared", "gruneisen_parameter": 1.3, "slope_cm-1_per_GPa": 2.6, "kinetic_energy_and_motion": "Ge 47%, Te 36%, Bi 18%"}, {"frequency_cm-1": 75, "symmetry": "Eu", "allowed_in": "infrared", "gruneisen_parameter": 2.7, "slope_cm-1_per_GPa": 6.9, "kinetic_energy_and_motion": "Te 64%, Bi 34%; stretches Bi–Te"}, {"frequency_cm-1": 85, "symmetry": "A2u", "allowed_in": "infrared", "gruneisen_parameter": 0.6, "slope_cm-1_per_GPa": 1.8, "kinetic_energy_and_motion": "Te 72%, Bi 15%"}, {"frequency_cm-1": 96, "symmetry": "Eg", "allowed_in": "Raman", "gruneisen_parameter": 1.4, "slope_cm-1_per_GPa": 4.5, "kinetic_energy_and_motion": "Te 79%, Bi 21%; stretches Bi–Te"}, {"frequency_cm-1": 104, "symmetry": "Eu", "allowed_in": "infrared", "gruneisen_parameter": 0.6, "slope_cm-1_per_GPa": 2.1, "kinetic_energy_and_motion": "Te 94%"}, {"frequency_cm-1": 105, "symmetry": "Eg", "allowed_in": "Raman", "gruneisen_parameter": 0.6, "slope_cm-1_per_GPa": 2.1, "kinetic_energy_and_motion": "Te 89%"}, {"frequency_cm-1": 109, "symmetry": "Eg", "allowed_in": "Raman", "gruneisen_parameter": 0.9, "slope_cm-1_per_GPa": 3.3, "kinetic_energy_and_motion": "Te 73%, Bi 27%; stretches Bi–Te"}, {"frequency_cm-1": 112, "symmetry": "Eu", "allowed_in": "infrared", "gruneisen_parameter": 0.9, "slope_cm-1_per_GPa": 3.5, "kinetic_energy_and_motion": "Te 69%, Bi 18%"}, {"frequency_cm-1": 114, "symmetry": "A2u", "allowed_in": "infrared", "gruneisen_parameter": 0.5, "slope_cm-1_per_GPa": 1.8, "kinetic_energy_and_motion": "Te 92%; stretches Bi–Te"}, {"frequency_cm-1": 117, "symmetry": "A1g", "allowed_in": "Raman", "gruneisen_parameter": 0.8, "slope_cm-1_per_GPa": 3.0, "kinetic_energy_and_motion": "Te 100%"}, {"frequency_cm-1": 133, "symmetry": "A2u", "allowed_in": "infrared", "gruneisen_parameter": 0.2, "slope_cm-1_per_GPa": 0.7, "kinetic_energy_and_motion": "Te 53%, Bi 26%, Ge 21%; stretches Bi–Te"}, {"frequency_cm-1": 146, "symmetry": "A2u", "allowed_in": "infrared", "gruneisen_parameter": 0.5, "slope_cm-1_per_GPa": 2.7, "kinetic_energy_and_motion": "Te 54%, Bi 46%; stretches Bi–Te"}, {"frequency_cm-1": 147, "symmetry": "A1g", "allowed_in": "Raman", "gruneisen_parameter": 0.5, "slope_cm-1_per_GPa": 2.3, "kinetic_energy_and_motion": "Te 55%, Bi 45%; stretches Bi–Te"}, {"frequency_cm-1": 148, "symmetry": "A1g", "allowed_in": "Raman", "gruneisen_parameter": 0.4, "slope_cm-1_per_GPa": 2.2, "kinetic_energy_and_motion": "Te 53%, Bi 47%; stretches Bi–Te"}, {"frequency_cm-1": 152, "symmetry": "A2u", "allowed_in": "infrared", "gruneisen_parameter": 0.6, "slope_cm-1_per_GPa": 3.2, "kinetic_energy_and_motion": "Ge 55%, Te 30%"}], "bulk_modulus_GPa": 29, "percent_change_of_axes_for_1_percent_of_volume": {"a": 0.18, "c": 0.64}}, "ground_state": {"method": "r²SCAN+rVV10", "program": "dft", "energy_above_hull_meV_per_atom": 11, "magnetic_order": "none"}, "notes_on_the_results": {"notes": ["The lowest frequency is too near zero to tell whether the crystal would distort, since for such a vibration a real one under 20 cm⁻¹ can't be told from an imaginary one.", "In its harmonic spectrum, by frozen waves, a mode at Γ or on the zone's boundary is too soft, beside the calculation's noise, to be sure of its frequency or that it's real."]}, "run_times": {"this_property": ["r²SCAN+rVV10 relaxation in a fixed cell, 5 runs (12 atoms, 144 k-points): from 8 s (1 step) to 18 s (5 steps) on 16 vCPUs (AMD EPYC), summing to 68 s.", "r²SCAN+rVV10 finite-difference Γ-point phonons with their ground state, 4 runs (12 atoms): from 1.8 min (144 k-points) to 5.2 min (441 k-points) on 16 vCPUs (AMD EPYC), summing to 16 min.", "Together these used 4.6 vCPU-hours."]}}